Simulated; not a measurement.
{"formula": "Na2VCl6", "space_group": "P2_1/c", "property": "effective masses", "method": {"name": "r²SCAN+U without spin–orbit coupling or phonons, as the bare bands' conductivity masses, averaged over each edge's carriers at 300 K", "program": "The DFT code and BoltzTraP2 26.3.1"}, "notes": ["A carrier's mass is the harmonic mean over directions.", "The distance to the next band is the least at one k-point, among the states within 0.1 eV of the edge.", "A density-of-states mass is that of one band with both spins which would hold as many carriers.", "The moments are held in their order, which a real crystal may have lost at 300 K. Another order, even of nearly the same energy, can halve or double a heavy mass.", "These masses can depend strongly on the U, and with the same U two codes differed by a quarter in one of our tests. Real carriers in such a crystal may hop as small polarons, which are left out.", "Coordinates of k are in the reciprocal axes of the conventional cell.", "The remaining notes are on the crystal's structure and ground state.", "In our tests on five chlorides and bromides, the gap in r²SCAN with a U was up to 1.5 eV too narrow.", "r²SCAN+U can choose the wrong magnetic order, or give one to a crystal that really has none.", "A U can give moments to a compound with one d electron that really has none, as it does the metal SrVO₃, and VO₂, whose ions really pair."], "caution": "Some of these results are doubtful; see the notes after them.", "values": {"electron_mass_mₑ": 8.1, "electron_masses_by_direction_mₑ": {"at 5° from a": 7.0, "along b": 8.3, "at 5° from the normal to the ab plane": 9.3}, "electron_density_of_states_mass_mₑ": 4.8, "effective_density_of_conduction_states_at_300_K_per_cm3": 2.6e+20, "conduction_bottom_at": "zone-boundary point k = (0.5, 0, 0)", "distance_to_the_next_conduction_band_of_its_spin_eV": 0.0, "distance_to_the_conduction_bottom_of_the_other_spin_eV": 0.81, "hole_mass_mₑ": 7.9, "hole_masses_by_direction_mₑ": {"at 4° from a": 4.3, "along b": 8.9, "at 4° from the normal to the ab plane": 27}, "hole_density_of_states_mass_mₑ": 7.5, "effective_density_of_valence_states_at_300_K_per_cm3": 5.2e+20, "valence_top_at": "near k = (0.5, 0.42, 0)", "distance_to_the_next_valence_band_of_its_spin_eV": 0.0, "distance_to_the_valence_top_of_the_other_spin_eV": 0.38}, "structure": {"cell": {"a": 6.545, "b": 6.868, "c": 11.089, "beta": 122.22}, "sites": [["Na", "4e", 0.3082, 0.0995, 0.7716], ["V", "2a", 0, 0, 0], ["Cl", "4e", 0.103, 0.0294, 0.2342], ["Cl", "4e", 0.219, 0.7156, 0.0586], ["Cl", "4e", 0.3446, 0.1811, 0.0565]], "relaxed_in": "r²SCAN+U (U = 1 eV on V)", "starting_structure": "a calculated one from the Alexandria database"}, "ground_state": {"method": "r²SCAN+U", "program": "dft", "energy_above_hull_meV_per_atom": 0, "magnetic_order": "ferromagnetic", "kind_of_order_is_decided_in_this_method": false}, "notes_on_the_results": {"notes": ["HSE06 puts the valence top near k = (0.17, 0, −0.5), so the holes' masses may differ from these.", "The gap of these bands, 1.15 eV, is well under HSE06's, 2.49, but HSE06 can overstate the gaps of such compounds, so either may be the nearer.", "The remaining notes are on the crystal's structure and ground state.", "Learned potentials relaxed some other structures of this formula and put them higher, and DFT didn't calculate them, so one may still be lower.", "The magnetic order is undecided, since the lowest states are too close to rank with confidence.", "The gap depends on the order: in r²SCAN+U and on the same k-points, another state, with opposed spins and no net moment, has a gap that is 0.09 eV wider."], "on_the_method": {"known_error": "We have no test on magnets or on bands as narrow as its electrons' and holes', whose masses depend strongly on the functional and the U, and whose real carriers often hop as small polarons."}}, "run_times": {"this_property": ["r²SCAN+U single point with band energies, 6 runs (18 atoms, 96 k-points, spin-polarised): from 9 s (bands at 1 k-point) to 2.2 min (bands at 286 k-points) on 16 vCPUs, summing to 7.2 min.", "BoltzTraP2, band interpolation and Boltzmann transport (18 atoms, 11 bands, 480 irreducible k-points): 6 s on 4 vCPUs (AMD EPYC).", "Together these used 1.9 vCPU-hours."]}}